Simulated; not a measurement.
{"formula": "Y4MgMn3O12", "space_group": "P-1", "property": "relaxed structure and formation energy", "method": {"name": "r²SCAN+U (U = 1.7 eV on Mn)", "program": "dft", "known_error": "On oxides and halides with a U in our tests, it missed measured formation enthalpies by 0.03 eV per atom and volumes by 1% on average. Its competing phases and elements may have used any of our builds. Put on one zero, their energies agreed within 0.13 meV per atom in nine of ten, but about one magnetic run in fifty ended in another state."}, "notes": ["A learned potential took the relaxation's first steps, and DFT finished it. No distortion of lower symmetry was looked for, except any that an order of spins or orbitals brings, so the crystal may be unstable against one.", "The hull is built from a list of measured and predicted phases of these elements, in the same method. Most of those were relaxed by a learned potential and then loosely by DFT, which in a few left the potential's cell as it was.", "The energies of the metals with a U, and of O₂, F₂ and Cl₂, each have a shift that is fitted to measured formation enthalpies.", "A label such as Y1 counts that element's sites, in the structure's order.", "The formation energy is relative to hcp Y (ferromagnetic in r²SCAN, unlike the real metal; the moments lower that metal by about 40 meV per Y atom), hcp Mg, Mn's fitted energy and O₂'s fitted energy.", "Our list of phases has no other structure of this formula, so none was compared.", "In our tests on oxides, the gap in r²SCAN with a U missed measured ones by 0.5 eV on average, and was about as often too wide as too narrow.", "r²SCAN+U can choose the wrong magnetic order, or give one to a crystal that really has none."], "caution": "Some of these results are doubtful; see the notes after them.", "values": {"formation_energy_eV_per_atom": -3.129, "energy_above_hull_meV_per_atom": 8, "band_gap_eV": 0.45, "gap_is_direct": false, "least_direct_gap_eV": 0.68, "density_g_per_cm3": 5.5, "volume_Å3_per_atom": 11.11, "magnetic_order": "ferromagnetic", "kind_of_order_is_decided_in_this_method": true, "net_moment_μB_per_formula_unit": 11.0, "dimensions_of_bonding": 3, "is_polar": false, "nearest_neighbours_Å": {"Mn–O": 1.9, "Mg–O": 2.03, "Y–O": 2.23}, "neighbours": {"Y1 and Y2": "8 O at 2.23 to 2.70 Å [1 more O at 3.16 Å]", "Mg": "6 O (2 at 2.03, 2 at 2.07 and 2 at 2.11 Å) [MgO₆ octahedron]", "Mn1 and Mn3": "6 O at 1.90 to 2.16 Å [MnO₆ octahedron, uneven bonds]", "Mn2": "6 O (4 at 1.92 and 2 at 1.93 Å) [MnO₆ octahedron]", "O1": "1 Mn at 1.92 Å, 1 Mg at 2.03 Å and 2 Y at 2.23 and 2.28 Å", "O2": "2 Mn at 1.90 and 2.16 Å and 3 Y (1 at 2.27, 1 at 2.48 and 1 at 2.70 Å)", "O3 and O5": "1 Mn at 1.92 to 1.93 Å, 1 Mg at 2.07 to 2.11 Å and 3 Y at 2.28 to 2.68 Å", "O4": "2 Mn at 1.94 and 2.06 Å (145° apart) and 3 Y (1 at 2.30, 1 at 2.50 and 1 at 2.62 Å)", "O6": "2 Mn at 1.92 and 2.06 Å and 2 Y at 2.24 and 2.30 Å"}, "shortest_distances_of_other_pairs_Å": {"Y–Mg": 3.04, "Y–Mn": 3.05, "Y–Y": 3.71, "Mg–Mn": 3.78, "Mn–Mn": 3.78}, "lowest_mixture_of_other_formulas": [{"formula": "YMnO3", "space_group": "P6_3cm", "share_of_atoms": 0.5, "formation_energy_eV_per_atom": -3.046, "structure_is_from": "the Materials Project"}, {"formula": "Y2MgMnO6", "space_group": "P2_1/c", "share_of_atoms": 0.5, "formation_energy_eV_per_atom": -3.226, "structure_is_from": "Alexandria"}], "energy_above_that_mixture_meV_per_atom": 8}, "structure": {"cell": {"a": 5.25, "b": 5.606, "c": 7.553, "alpha": 89.69, "beta": 89.55, "gamma": 89.34}, "sites": [["Y", "2i", 0.0211, 0.5743, 0.7534], ["Y", "2i", 0.4849, 0.0699, 0.7498], ["Mg", "1a", 0, 0, 0], ["Mn", "1b", 0, 0, 0.5], ["Mn", "1e", 0.5, 0.5, 0], ["Mn", "1h", 0.5, 0.5, 0.5], ["O", "2i", 0.1041, 0.0348, 0.2568], ["O", "2i", 0.2071, 0.3199, 0.5574], ["O", "2i", 0.2068, 0.3135, 0.9474], ["O", "2i", 0.3039, 0.8123, 0.5528], ["O", "2i", 0.3176, 0.7907, 0.9418], ["O", "2i", 0.3871, 0.5386, 0.2404]], "relaxed_in": "r²SCAN+U (U = 1.7 eV on Mn)", "before_relaxation": {"source": "a guess, made by putting other elements into another crystal's structure, and relaxing or resizing it with learned potentials", "space_group": "P-1", "cell": {"a": 5.228, "b": 5.568, "c": 7.559, "alpha": 89.7, "beta": 89.46, "gamma": 89.26}, "sites": [["Y", "2i", 0.0209, 0.5724, 0.753], ["Y", "2i", 0.484, 0.0699, 0.7501], ["Mg", "1a", 0, 0, 0], ["Mn", "1b", 0, 0, 0.5], ["Mn", "1e", 0.5, 0.5, 0], ["Mn", "1h", 0.5, 0.5, 0.5], ["O", "2i", 0.1018, 0.0337, 0.2585], ["O", "2i", 0.2052, 0.3144, 0.5565], ["O", "2i", 0.2059, 0.3138, 0.949], ["O", "2i", 0.306, 0.8062, 0.5525], ["O", "2i", 0.318, 0.7919, 0.944], ["O", "2i", 0.3902, 0.5366, 0.2431]]}}, "notes_on_the_results": {"notes": ["Through its 8 O, Y1 shares faces with 1 Mg and 1 Mn, edges with 4 Y and 4 Mn, and corners with 6 Y, 1 Mg and 1 Mn. Through its 8 O, Y2 shares faces with 2 Mn, edges with 4 Y, 2 Mg and 2 Mn, and corners with 6 Y and 2 Mn. Through its 6 O, Mg shares faces with 2 Y, edges with 4 Y, and corners with 2 Y and 6 Mn. Through its 6 O, Mn1 shares faces with 2 Y, edges with 4 Y, and corners with 2 Y, 2 Mg and 4 Mn (Mn–O–Mn 145°). Through its 6 O, Mn2 shares faces with 2 Y, edges with 4 Y, and corners with 2 Y, 4 Mg and 2 Mn (Mn–O–Mn 143°). Through its 6 O, Mn3 shares faces with 2 Y, edges with 4 Y, and corners with 2 Y and 6 Mn (Mn–O–Mn 143 to 145°).", "The relaxed crystal is itself among the listed phases, one built by analogy with a form of La₄MgCr₃O₁₂.", "The gap depends on the magnetic order: on the k-points of the final runs in r²SCAN+U, an order with opposed spins at +9.7 meV per Mn has a gap about 0.3 eV wider than the given order's.", "Occupations of the d shells' natural orbitals, out of 1 for each spin, with U = 1.7 eV on Mn: Mn1, majority 1.00, 0.99 × 2, 0.94, 0.48 and minority 0.25, 0.16, 0.09, 0.08, 0.06; Mn2, majority 0.99 × 3, 0.54, 0.49 and minority 0.32, 0.30, 0.13, 0.12, 0.11; Mn3, majority 1.00 × 2, 0.99, 0.93, 0.53 and minority 0.23, 0.16, 0.09, 0.08, 0.06.", "The electrons with a U may settle in several states, and this is the lowest that a search found in this cell.", "The band gap is indirect, from a point near k = (0.35, 0.16, 0.48) to a point near k = (0.35, 0.34, 0). Both edges of the gap belong to the majority spin. The least direct gap within one spin lies at a point near k = (0.33, 0.3, 0.08). Here k is in the reciprocal axes of the conventional cell."]}, "run_times": {"relaxation_and_ground_state": ["The learned potential PET-OMat, first guess at the structure, which DFT may not use (20 atoms): 13 s on 4 vCPUs (AMD EPYC).", "r²SCAN+U single point, 30 runs (spin-polarised): from 10 s (20 atoms, 48 k-points) to 2.5 min (80 atoms, 48 k-points) on 16 vCPUs (AMD EPYC), summing to 21 min.", "r²SCAN+U single point, 2 runs (20 atoms, 24 k-points, spin-polarised, light settings): 13 to 16 s each on 4 vCPUs (AMD EPYC).", "r²SCAN+U search for the lowest filling of the orbitals, 2 runs (20 atoms, 12 k-points, spin-polarised, light settings): 11 to 22 s each on 4 vCPUs (AMD EPYC).", "r²SCAN+U relaxation, 5 runs (spin-polarised): from 36 s (20 atoms, 90 k-points, 7 steps) to 2.4 min (80 atoms, 24 k-points, 6 steps) on 16 vCPUs (AMD EPYC), summing to 7.2 min.", "r²SCAN+U single point with band energies, 3 runs (20 atoms, 192 k-points, spin-polarised): from 34 s (bands at 75 k-points) to 61 s (bands at 276 k-points) on 16 vCPUs (AMD EPYC), summing to 2.2 min.", "Together these used 8.2 vCPU-hours."]}}